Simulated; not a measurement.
{"formula": "Cu2HgSnSeS3", "space_group": "Cm", "property": "point defect", "of": {"defect": "Cu vacancy"}, "method": {"name": "r²SCAN supercell at one k-point, searched from several starting structures in PBEsol, corrected for its size, and set against HSE06's band edges", "program": "VASP 6.6.1, with our DFT code for the band edges and the permittivity, and pydefect 0.10.1 for the correction", "known_error": "This sort of defect wasn't checked systematically, but donors' levels deeper than 0.1 eV were 0.4 eV from measured ones on average, and anion vacancies' 0.6 eV; formation energies were 0.5 eV off for Schottky and Frenkel pairs, nearly all in halides, and a like calculation of neutral oxygen vacancies was 0.8 eV off; those tests had no host whose gap r²SCAN closes."}, "notes": ["The remaining notes are on the crystal's structure and ground state.", "r²SCAN puts Cu's and Ag's filled d levels too high, so such a compound's gap is typically 0.6 to 1.1 eV too narrow, and can close."], "caution": "Some of these results are doubtful; see the notes after them.", "structure": {"cell": {"a": 7.993, "b": 7.996, "c": 6.811, "beta": 125.59}, "sites": [["Cu", "4b", 0, 0.2354, 0], ["Hg", "2a", 0.4927, 0, 0.4815], ["Sn", "2a", 0.9855, 0, 0.4834], ["Se", "2a", 0.3779, 0, 0.7762], ["S", "2a", 0.8892, 0, 0.7654], ["S", "4b", 0.351, 0.2607, 0.2053]], "relaxed_in": "r²SCAN", "starting_structure": "a calculated one from the Open Quantum Materials Database"}, "values": {"host_band_gap_eV": 0.62, "stable_charges": [0, -1], "transition_levels": [{"charges": "0/-1", "above_valence_band_eV": 0.05, "below_conduction_band_eV": 0.57, "kind": "shallow acceptor"}], "formation_energy_with_fermi_level_at_valence_band_top_eV": {"0": 0.81, "-1": 0.86}, "formation_energy_with_fermi_level_in_mid_gap_eV": 0.55, "growth_for_these_energies": {"favours_the_defect": "most", "chemical_potentials_from_elements_at_0_K_eV": {"Cu": -0.33}, "in_equilibrium_with": ["the phases into which the crystal would decompose, in its place", "solid SnS from the Materials Project", "solid Cu₃SnS₄ from Alexandria", "solid Sn₂S₃ from the Materials Project"]}, "opposite_growth": {"chemical_potentials_from_elements_at_0_K_eV": {"Cu": -0.25}, "in_equilibrium_with": ["the phases into which the crystal would decompose, in its place", "elemental Hg", "solid HgSe from the Materials Project", "solid SnS from the Materials Project", "solid Cu₃SnS₄ from Alexandria", "solid SnSe from the Materials Project"], "adds_to_formation_energy_eV": 0.08}}, "ground_state": {"method": "r²SCAN", "program": "our DFT code", "energy_above_hull_meV_per_atom": 26, "magnetic_order": "none"}, "notes_on_the_results": {"notes": ["Charges from +1 to −1 were calculated, in a supercell of 48 atoms whose images lie 10.5 Å apart. There, at one mean-value k-point, away from Γ, VASP relaxed six defect structures with PBEsol, and then, with r²SCAN, the best at each charge that the defect held. A relaxation stops, often at its first step in the second functional, once it is predicted to gain under 4 meV more in the first or 8 meV in the second, and that gain is counted. One that runs out of steps may have up to 50 meV left. The size correction (after Kumagai and Oba) uses a static permittivity of 14.2 to 17.0 by axis, from our DFT code's perturbation theory with r²SCAN. That functional gives this crystal next to no gap, so the permittivity is a rough one, from a coarse k-mesh that avoids the points of high symmetry.", "Aligned by the mean electrostatic potential, HSE06's valence-band top lies 0.58 eV below r²SCAN's, and its conduction-band bottom 0.01 eV above r²SCAN's, whose gap is 0.04 eV with the supercell's settings. Since its bands meet or nearly do, r²SCAN's edges needn't be the same states as HSE06's, so whatever rests on them is rough. Spin–orbit coupling is left out, and may narrow that gap by up to a few tenths of an eV. Unless it is said below, a deep level stays put while those edges move, so its depth changes by that edge's shift.", "The level (0/−1) is shallow: no deeper state of its hole was found by a search that began in PBEsol, and a hydrogen-like model with a calculated band mass of 0.96 free-electron masses binds it by roughly 0.051 eV.", "At a charge of −1, its 3 nearest S (at first 2.30 Å away) move by under 0.05 Å on average, and its nearest Se (at first 2.45 Å away) moves about 0.1 Å inwards.", "These energies put the crystal 26 meV per atom above its competing phases of other formulas, which is within the functional's error, so it is taken as level with them, which narrows the chemical potentials' range or fixes them.", "With so narrow a gap in r²SCAN the bands are far from parabolic, so the band mass is rough, and so is a shallow level's depth."]}, "run_times": {"this_property": ["Our DFT code, r²SCAN single point (8 atoms, 60 k-points): 6 s on 4 vCPUs (AMD EPYC).", "Our DFT code, HSE06 single point with band energies, 2 runs (8 atoms, 80 k-points): 1.7 min (bands at 5 k-points) and 2.6 min (bands at 2 k-points) on 16 vCPUs (Intel Xeon).", "Our DFT code, HSE06 single point (8 atoms, 80 k-points): 80 s on 16 vCPUs (Intel Xeon).", "Our DFT code, r²SCAN single point with band energies (8 atoms, 5×5×5 k-mesh, bands at 4 k-points): 12 s on 4 vCPUs (AMD EPYC).", "Our DFT code, r²SCAN DFPT permittivity and Born charges with their ground state (8 atoms, 48 k-points): 3.1 min on 16 vCPUs (Intel Xeon).", "Our DFT code, r²SCAN DFPT Γ-point phonons with their ground state (8 atoms, 48 k-points): 11 min on 16 vCPUs (Intel Xeon).", "pydefect, finite-size charge corrections, 5 runs: 2 s each on 4 vCPUs (AMD EPYC), summing to 10 s.", "Its runs, timed or not, include those on the perfect crystal, and any on an element, but not those behind its hull of competing phases."]}}